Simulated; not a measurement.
{"material": "amorphous SiO₂/largely crystalline HfO₂ with an oxide layer of 75% Ta and 25% In", "family": "dipole layers between amorphous silica and largely crystalline hafnia", "design": {"dopant": "In", "codopant": "Ta", "share": 75}, "added_cations_1e14_per_cm2": {"In": 1.81, "Ta": 5.44}, "method": "Learned potentials made this structure. NEP89 quenched the two films, and PET-MAD relaxed them, and then, with every mass set to 25 u, melted the middle of the stack at 5000 K, held it at 3200 K for 4.5 ps, cooled it to 1400 K in 9 ps and then to 100 K, and relaxed it. r²SCAN at 500 eV (PAW, Γ point, dipole correction) then relaxed it for up to 12 steps, towards 0.12 eV/Å. Atoms tagged 0 stayed where the potentials put them, and those tagged 2 moved as one body. The undoped stacks' and crystalline oxides' values were calculated beforehand in the DFT code, with the same PAW files. A threshold shift is the vacuum step of a blank, which is the same stack with a layer of HfO₂, less this stack's.", "check_against_measurements": "This method missed its check: for six elements, differences between mean shifts were 0.32 V off, where 0.25 was allowed and predicting no change gives 0.44. That supports a large change's direction, and not its size. The other quantities are unchecked. No measured shift was compared for In.", "limits": "There is no silicon channel, gate metal or fixed charge, and the layer was put at the interface by hand. The potentials have no explicit long-range electrostatics. PET-MAD's energies favour large dipoles more than r²SCAN's do, so it probably exaggerates differences between layers. The slab's free faces can set its gap. The melt's height is fixed by an assumed volume for each oxide, which the added thickness mostly repeats.", "note": "This is one small glass. Its step scatters from glass to glass by 0.6 to 1.2 V, depending on the layer, so only the mean of many is a prediction. A state's shares are as the DFT code divides it among the atoms, and another division would give other shares.", "zero_of_the_shifts": "The blank only adds HfO₂ to HfO₂, which should shift nothing, yet its vacuum step lies 0.26 ± 0.05 V from that of the stack with no layer, for an unknown cause. So the zero of these shifts is unsure by about that much, and those from the blank were mostly more negative than the measured ones. This layer's mean shift is negative from the blank and positive from the stack with no layer, so the calculation doesn't show which way it moves a threshold.", "threshold_shift_of_all_cells_V": {"mean": -0.148, "standard_error": 0.063, "cells": 125, "mean_from_the_stack_with_no_layer": 0.108}, "r2SCAN": {"vacuum_step_hafnia_less_silica_eV": -0.926, "slab_gap_eV": 3.79, "highest_filled_state_shares": {"Si": 0.0, "O": 0.95, "Hf": 0.04, "Ta": 0.0, "In": 0.01}, "lowest_empty_state_shares": {"Si": 0.0, "O": 0.43, "Hf": 0.1, "Ta": 0.29, "In": 0.17}, "threshold_shift_V": -0.987, "largest_force_left_eV_per_angstrom": 0.083, "dopants": {"In": {"effective_coordination_number": 5.2, "oxygen_bond_angstrom": 2.165, "share_of_its_oxygens_on_Si": 0.22, "share_of_its_oxygens_on_Hf": 0.78}, "Ta": {"effective_coordination_number": 4.92, "oxygen_bond_angstrom": 1.936, "share_of_its_oxygens_on_Si": 0.24, "share_of_its_oxygens_on_Hf": 0.6}}, "Si_O_Si_bridges": 42, "oxygens_on_one_Si": 12, "O_O_bonds": 0}, "structure_from_the_learned_potentials": {"cell_angstrom": [10.5, 10.5, 30.0], "elements": "Si Si O O O O Si Si O Si Si Si O O Si O O O O O Si Si Si O Si Si O O Si Si O Si O O O O O Si Si O O O O O O O O O O O Si O Si O O O Si O O O Si O O O O O O O O Si Si O O O O O O O O Hf Hf O Hf Hf O O Hf O O Hf Hf O O O Hf O O O O O O O Hf O O Hf Hf Hf Hf O O Hf Hf O O O Hf Hf O O O O O O Hf O O Hf Hf O O O O Hf O O Hf O O O Hf O Hf O Ta O O O O O O O In O O O O Ta In Ta O O O Ta O O Ta O O Ta", "tags": "01010001011101111101010101100000111011110001101110110101101000011001101012222211222222211221121212121111111222211221222111212212121221111122111111111111111111111111111111", "positions_angstrom": [[0.085, 1.847, 6.478], [1.059, 8.131, 9.473], [5.733, 1.923, 9.14], [2.277, 9.773, 13.096], [9.48, 2.924, 5.847], [9.494, 8.159, 6.418], [8.336, 3.964, 6.473], [2.967, 8.373, 13.502], [6.788, 7.422, 6.188], [2.814, 2.491, 11.419], [6.85, 2.212, 10.28], [1.799, 0.514, 17.155], [6.843, 3.628, 5.899], [2.904, 5.906, 11.639], [4.255, 6.819, 11.374], [1.574, 3.488, 11.476], [5.502, 5.828, 11.488], [9.081, 8.138, 13.43], [8.656, 5.58, 6.369], [10.331, 10.294, 12.151], [0.212, 9.227, 6.769], [1.432, 10.191, 11.787], [4.4, 2.756, 8.745], [4.283, 4.485, 15.045], [8.275, 7.118, 6.85], [8.774, 7.325, 9.937], [1.541, 8.954, 10.765], [4.267, 8.167, 5.406], [3.259, 9.254, 6.157], [3.869, 7.798, 8.525], [1.657, 8.867, 6.045], [5.261, 3.991, 6.16], [7.223, 2.051, 14.139], [7.588, 5.184, 12.901], [4.192, 7.942, 12.544], [4.216, 2.88, 5.535], [1.438, 9.457, 16.86], [6.664, 0.905, 13.094], [6.982, 5.197, 11.43], [3.657, 3.037, 10.14], [1.594, 2.156, 5.929], [10.28, 0.24, 6.282], [2.362, 7.375, 8.953], [4.554, 7.672, 9.994], [1.824, 7.218, 13.545], [8.092, 7.309, 8.47], [8.611, 8.693, 10.832], [3.662, 2.649, 12.8], [8.319, 1.721, 9.734], [3.715, 9.208, 7.727], [0.042, 3.929, 11.525], [8.036, 6.108, 10.63], [5.203, 6.975, 6.086], [6.89, 3.777, 10.677], [8.313, 3.641, 8.054], [5.36, 0.123, 13.61], [9.003, 9.302, 12.298], [0.012, 2.103, 8.079], [10.373, 7.082, 9.785], [4.516, 6.73, 7.525], [3.172, 1.799, 6.206], [5.078, 5.465, 5.46], [3.427, 1.845, 7.817], [2.143, 1.013, 11.186], [9.943, 3.782, 10.04], [3.462, 0.288, 5.649], [4.916, 3.97, 7.772], [3.574, 8.68, 14.984], [6.423, 1.406, 11.592], [9.313, 2.744, 8.947], [1.745, 5.745, 12.817], [0.502, 9.185, 8.387], [9.704, 2.942, 12.518], [4.328, 4.283, 22.781], [1.851, 2.528, 24.539], [4.66, 6.033, 24.592], [9.91, 2.526, 24.593], [1.852, 6.03, 24.539], [8.363, 4.163, 18.971], [9.474, 5.883, 19.167], [3.217, 9.53, 23.066], [7.1, 9.531, 24.537], [5.805, 7.779, 24.167], [0.554, 4.275, 24.168], [4.328, 0.781, 22.782], [1.8, 7.78, 22.58], [0.553, 7.776, 24.167], [3.156, 4.576, 18.663], [10.493, 4.68, 17.715], [0.556, 0.776, 24.168], [8.468, 9.529, 23.065], [2.916, 6.105, 20.988], [10.116, 3.337, 15.471], [9.58, 0.777, 22.781], [6.964, 4.147, 20.458], [7.05, 7.776, 22.58], [10.494, 7.683, 19.087], [1.851, 9.528, 24.539], [0.472, 1.403, 17.375], [7.102, 6.031, 24.54], [5.567, 3.92, 17.231], [2.961, 9.471, 20.907], [9.547, 2.54, 18.227], [7.534, 4.737, 15.451], [5.996, 2.583, 19.932], [2.813, 8.01, 16.844], [2.115, 4.3, 20.349], [3.217, 6.032, 23.066], [5.803, 0.779, 24.168], [4.659, 9.529, 24.592], [7.098, 2.528, 24.537], [4.656, 10.496, 15.46], [9.269, 9.338, 19.115], [9.911, 6.027, 24.59], [1.8, 4.279, 22.582], [5.529, 8.305, 19.185], [8.467, 2.526, 23.067], [8.468, 6.027, 23.065], [4.657, 2.532, 24.594], [8.674, 0.917, 19.088], [2.926, 2.518, 20.975], [1.504, 1.975, 14.037], [9.578, 4.275, 22.782], [8.274, 2.575, 21.081], [3.218, 2.531, 23.065], [7.05, 0.778, 22.581], [0.576, 2.679, 19.805], [5.802, 4.28, 24.169], [8.384, 6.265, 14.335], [7.048, 4.28, 22.583], [8.365, 6.025, 20.945], [1.8, 0.781, 22.581], [9.579, 7.778, 22.778], [6.775, 7.393, 20.503], [5.292, 0.181, 20.078], [5.773, 5.751, 20.427], [7.118, 1.031, 20.45], [0.57, 5.661, 20.354], [4.329, 7.781, 22.779], [9.91, 9.526, 24.592], [1.549, 1.032, 20.439], [7.946, 9.403, 20.708], [1.583, 7.613, 20.441], [2.582, 0.536, 18.689], [10.198, 2.04, 14.151], [0.245, 5.448, 12.15], [4.925, 2.078, 15.372], [7.849, 10.261, 12.96], [7.895, 7.246, 18.777], [10.167, 6.084, 15.184], [9.662, 0.443, 14.847], [8.667, 9.208, 17.285], [6.497, 8.024, 17.245], [2.781, 7.962, 18.877], [6.402, 9.92, 16.131], [7.364, 7.535, 15.414], [2.356, 3.599, 16.338], [0.797, 4.849, 15.991], [8.318, 9.49, 15.281], [3.249, 2.913, 14.696], [2.166, 6.151, 16.496], [1.862, 4.643, 14.037], [7.949, 2.358, 16.885], [4.0, 4.923, 17.002], [0.398, 9.899, 20.254], [4.187, 9.525, 17.334], [6.718, 3.145, 15.802], [4.656, 6.727, 17.007], [2.84, 1.014, 15.993], [4.074, 9.597, 19.294]]}, "structure_after_r2SCAN": {"cell_angstrom": [10.5, 10.5, 30.0], "elements": "Si Si O O O O Si Si O Si Si Si O O Si O O O O O Si Si Si O Si Si O O Si Si O Si O O O O O Si Si O O O O O O O O O O O Si O Si O O O Si O O O Si O O O O O O O O Si Si O O O O O O O O Hf Hf O Hf Hf O O Hf O O Hf Hf O O O Hf O O O O O O O Hf O O Hf Hf Hf Hf O O Hf Hf O O O Hf Hf O O O O O O Hf O O Hf Hf O O O O Hf O O Hf O O O Hf O Hf O Ta O O O O O O O In O O O O Ta In Ta O O O Ta O O Ta O O Ta", "tags": "01010001011101111101010101100000111011110001101110110101101000011001101012222211222222211221121212121111111222211221222111212212121221111122111111111111111111111111111111", "positions_angstrom": [[0.085, 1.847, 6.478], [1.058, 8.119, 9.463], [5.733, 1.923, 9.14], [2.338, 9.717, 13.092], [9.48, 2.924, 5.847], [9.494, 8.159, 6.418], [8.336, 3.964, 6.473], [3.04, 8.326, 13.501], [6.788, 7.422, 6.188], [2.856, 2.446, 11.414], [6.865, 2.181, 10.274], [1.963, 0.4, 17.16], [6.843, 3.628, 5.899], [2.954, 5.864, 11.616], [4.299, 6.787, 11.353], [1.608, 3.425, 11.483], [5.55, 5.805, 11.458], [9.193, 8.07, 13.405], [8.656, 5.58, 6.369], [10.392, 10.278, 12.164], [0.212, 9.227, 6.769], [1.49, 10.148, 11.792], [4.4, 2.756, 8.745], [4.417, 4.38, 15.012], [8.275, 7.118, 6.85], [8.798, 7.29, 9.924], [1.546, 8.914, 10.768], [4.267, 8.167, 5.406], [3.259, 9.254, 6.157], [3.869, 7.798, 8.525], [1.657, 8.867, 6.045], [5.261, 3.991, 6.16], [7.329, 1.966, 14.118], [7.639, 5.145, 12.881], [4.255, 7.896, 12.534], [4.216, 2.88, 5.535], [1.6, 9.341, 16.883], [6.749, 0.831, 13.075], [7.023, 5.164, 11.417], [3.671, 3.036, 10.141], [1.594, 2.156, 5.929], [10.28, 0.24, 6.282], [2.362, 7.375, 8.953], [4.566, 7.662, 9.983], [1.908, 7.163, 13.55], [8.092, 7.309, 8.47], [8.671, 8.657, 10.827], [3.745, 2.576, 12.773], [8.327, 1.698, 9.708], [3.715, 9.208, 7.727], [0.081, 3.886, 11.542], [8.082, 6.061, 10.608], [5.203, 6.975, 6.086], [6.912, 3.739, 10.68], [8.313, 3.641, 8.054], [5.444, 0.056, 13.599], [9.081, 9.247, 12.291], [0.012, 2.103, 8.079], [10.394, 7.043, 9.75], [4.516, 6.73, 7.525], [3.172, 1.799, 6.206], [5.078, 5.465, 5.46], [3.427, 1.845, 7.817], [2.209, 0.959, 11.178], [9.955, 3.752, 10.063], [3.462, 0.288, 5.649], [4.916, 3.97, 7.772], [3.681, 8.612, 14.972], [6.483, 1.348, 11.583], [9.313, 2.744, 8.947], [1.821, 5.693, 12.816], [0.502, 9.185, 8.387], [9.771, 2.906, 12.558], [4.511, 4.137, 22.777], [2.034, 2.381, 24.535], [4.843, 5.886, 24.589], [10.093, 2.379, 24.59], [2.034, 5.884, 24.536], [8.57, 4.035, 18.97], [9.668, 5.768, 19.165], [3.4, 9.383, 23.062], [7.283, 9.385, 24.534], [5.988, 7.632, 24.164], [0.737, 4.128, 24.165], [4.511, 0.634, 22.778], [1.983, 7.634, 22.576], [0.736, 7.63, 24.163], [3.304, 4.447, 18.626], [10.682, 4.612, 17.699], [0.739, 0.629, 24.165], [8.651, 9.382, 23.062], [3.109, 5.958, 20.974], [10.266, 3.223, 15.487], [9.763, 0.631, 22.777], [7.162, 4.002, 20.448], [7.233, 7.63, 22.576], [10.69, 7.56, 19.11], [2.034, 9.382, 24.535], [0.649, 1.299, 17.379], [7.285, 5.885, 24.536], [5.73, 3.844, 17.202], [3.153, 9.326, 20.904], [9.704, 2.404, 18.23], [7.718, 4.612, 15.413], [6.207, 2.442, 19.893], [2.97, 7.896, 16.84], [2.298, 4.159, 20.331], [3.4, 5.886, 23.062], [5.986, 0.632, 24.164], [4.842, 9.382, 24.589], [7.281, 2.382, 24.534], [4.808, 10.393, 15.462], [9.462, 9.208, 19.105], [10.094, 5.88, 24.587], [1.983, 4.133, 22.579], [5.702, 8.174, 19.198], [8.65, 2.38, 23.063], [8.65, 5.88, 23.062], [4.84, 2.386, 24.59], [8.845, 0.776, 19.064], [3.108, 2.384, 20.966], [1.618, 1.881, 14.044], [9.761, 4.128, 22.778], [8.463, 2.424, 21.07], [3.4, 2.385, 23.062], [7.233, 0.632, 22.578], [0.751, 2.546, 19.802], [5.985, 4.134, 24.166], [8.505, 6.178, 14.311], [7.231, 4.134, 22.579], [8.558, 5.896, 20.939], [1.983, 0.635, 22.577], [9.762, 7.631, 22.775], [6.966, 7.253, 20.501], [5.468, 0.064, 20.058], [5.982, 5.61, 20.411], [7.306, 0.886, 20.443], [0.76, 5.521, 20.346], [4.512, 7.634, 22.775], [10.093, 9.38, 24.589], [1.732, 0.91, 20.438], [8.14, 9.262, 20.709], [1.789, 7.459, 20.438], [2.762, 0.413, 18.684], [10.314, 1.949, 14.151], [0.31, 5.404, 12.166], [5.065, 1.985, 15.391], [7.923, 10.187, 12.95], [8.082, 7.128, 18.77], [10.291, 5.984, 15.15], [9.788, 0.358, 14.865], [8.855, 9.082, 17.276], [6.656, 7.916, 17.256], [2.963, 7.837, 18.867], [6.562, 9.814, 16.11], [7.513, 7.415, 15.431], [2.498, 3.497, 16.301], [0.933, 4.761, 15.961], [8.473, 9.382, 15.288], [3.393, 2.8, 14.682], [2.325, 6.052, 16.457], [1.976, 4.58, 14.017], [8.101, 2.242, 16.874], [4.146, 4.822, 16.97], [0.573, 9.804, 20.239], [4.37, 9.398, 17.326], [6.877, 3.04, 15.792], [4.809, 6.621, 16.981], [2.992, 0.897, 15.987], [4.247, 9.476, 19.285]]}, "run_times": ["melt and quench of 2 cells with the learned potential PET-MAD, 64 runs (170 atoms): 2,376 to 5,275 s each on 4 vCPUs (AMD EPYC, Intel Xeon).", "r²SCAN relaxation, 128 runs (170 atoms): 103 to 959 s each on 16 vCPUs (AMD EPYC, Intel Xeon).", "HSE06 single point, 4 runs (170 atoms): 453 to 756 s each on 16 vCPUs (AMD EPYC, Intel Xeon)."]}